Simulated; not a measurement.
{"formula": "AgAuSn2Se4", "space_group": "Fmm2", "property": "optical response and colour of a metal", "method": {"name": "r²SCAN+rVV10", "program": "dft", "known_error": "In our tests on 21 metals, its reflectance near 633 nm missed the measured one by 4 percentage points in the median, but by 19 to 28 in copper, TiN and AuAl₂, and in an earlier test by 38 in VN."}, "notes": ["The spectrum is that of independent particles, without local fields or spin–orbit coupling. The free electrons' damping isn't calculated, but taken as 0.1 eV. The transitions between bands are smeared by 0.1 eV, and their lifetimes, which would smooth peaks and dips, are left out.", "A reflectance is a flat surface's at normal incidence, and the colour is that of its mirror reflection in daylight. They and ε are means over polarisations. The film is free-standing and has that mean ε, and the sunlight is AM1.5G. The sphere is far smaller than the wavelength, and a value for a range is a mean over photon energy. The dip is the lowest clear local minimum from 390 to 750 nm, and its place is only rough.", "The lowest plasmon is taken as the first energy at which ε₁ rises through zero with an ε₂ under 2, or under 5 if that zero is sharp. The strongest peak of energy loss can lie far higher. Over 8 eV ε₁ often grazes zero, so the plasmon can be many eV wide, and another zero could have counted. Its energy hasn't been tested against measurement."], "caution": "Some of these results are doubtful; see the notes after them.", "structure": {"cell": {"a": 8.162, "b": 9.914, "c": 10.677}, "sites": [["Ag", "4a", 0, 0, 0], ["Au", "4a", 0, 0, 0.4528], ["Sn", "8b", 0.25, 0.25, 0.2281], ["Se", "8c", 0, 0.2463, 0.3927], ["Se", "8d", 0.2369, 0, 0.6414]], "relaxed_in": "r²SCAN+rVV10", "starting_structure": "a calculated one from the Alexandria database"}, "values": {"unscreened_plasma_energy_of_free_electrons_eV": 3.0, "least_unscreened_plasma_energy_over_polarisations_eV": 0.89, "polarisation_of_plasmon_and_onset": "along b", "lowest_plasmon_eV": 14.55, "interband_onset_eV": null, "reflectance_percent": {"450 nm": 30, "550 nm": 30, "633 nm": 33, "650 nm": 34}, "permittivity_at_633_nm": {"ε1": 5.7, "ε2": 4.6}, "dip_in_reflectance": {"wavelength_nm": 470, "reflectance_percent": 29}, "interband_ε2": {"0.5 eV": 3.1, "0.75 eV": 3.0, "1 eV": 4.5, "1.25 eV": 6.6, "1.5 eV": 5.0, "2 eV": 4.4, "3 eV": 7.3, "5 eV": 8.0}, "colour_CIELAB": {"L*": 63, "a*": 2, "b*": 1, "C*": 3}, "sunlight_absorbed_by_an_opaque_piece_percent": 64, "daylight_through_a_10_nm_film_percent": 59, "width_of_hyperbolic_range_eV": 0.7, "absorption_of_a_small_sphere_in_water_um2_per_um3": {"400 to 700 nm": 12, "700 to 1350 nm": 5.0}, "mean_interband_ε2_from_800_to_2500_nm": 4.5}, "ground_state": {"method": "r²SCAN+rVV10", "program": "dft", "energy_above_hull_meV_per_atom": 172, "magnetic_order": "none"}, "notes_on_the_results": {"notes": ["The free electrons' plasma energy is 3.00 eV (0.9 along a, 5.0 along b and 1.1 along c). The plasmon is given for light polarised along b, where the crystal conducts best. That polarisation's ε₁ first rises through zero at 2.17 eV, but with an ε₂ of 6.5 that is too damped to count as a plasmon. The lowest zero that is sharp, or has little loss, is the plasmon at 14.55 eV.", "Up to 8 eV, the mean ε₂ of the transitions between bands has local peaks of 6.6 at 1.2 eV and 9.4 at 4.3 eV. For light polarised along b, the ε₂ of the transitions between bands is already over 1 at 0.3 eV, the lowest energy that is looked at, so no onset is given. A clear window, in which it stays under 1 just above the plasmon, is looked for only where the plasmon lies under 5 eV.", "At 633 nm, by axis, ε is 10 + 2.1i along a, −2.0 + 7.8i along b and 9.2 + 3.7i along c. Depending on the polarisation, it reflects 28% along a, 45% along b and 28% along c, a contrast of 17 points.", "The absorption of a small sphere of it in water has no strong, clear peak between 0.5 and 5 eV, but rises to 45 μm² per μm³ by 5 eV. The sphere's plasmon needs ε₁ near −3.5 and a small ε₂.", "From 0.33 eV to 1.03 eV the crystal is hyperbolic: ε₁ is negative for one polarisation and positive for another, and in both larger in size than ε₂. The loss matters least at 0.54 eV, where ε is 7.5 + 1.1i along a, −96 + 23i along b and 5.9 + 1.1i along c. Its lower end is set by the positive ε₁, and just beyond it ε is 2.6 + 2.6i along a. Its upper end is set by the negative ε₁, and just beyond it ε is −12 + 13i along b.", "Its free electrons move almost only along one direction. Such a metal often opens a gap by a Peierls distortion, which needs a larger cell or less symmetry than the relaxation allows."]}, "run_times": {"this_property": ["r²SCAN+rVV10 single point with independent-particle optics (8 atoms, 288 k-points, 144-point k-mesh for the optics, 126 bands, k·p interpolation between the k-points): 98 s on 4 vCPUs (AMD EPYC)."]}}